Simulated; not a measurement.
{"formula": "Li4MnBr6F", "space_group": "F-43m", "property": "plasma frequency and Fermi velocity", "method": {"name": "r²SCAN+U+rVV10 (U = 1.7 eV on Mn)", "program": "The DFT code and BoltzTraP2 26.3.1", "known_error": "In our tests on 28 metals, its plasma frequencies missed the measured ones by 13% in the median and were mostly too high, most of all in the magnets Fe and FeSn, at 1.7 and 2.6 times the measured."}, "notes": ["BoltzTraP2 interpolated the bands from 72 irreducible k-points. The sums over the Fermi surface are at 300 K, without spin–orbit coupling. The plasma frequency is Drude's, unscreened. All electrons are taken to have one mean free path λ, which isn't calculated. Correlations that make electrons heavier are left out.", "These figures depend on the U, and this method can leave a real Mott insulator metallic.", "These are the figures of the magnetic order that is given, and can change much with that order.", "The remaining notes are on the crystal's structure and ground state.", "r²SCAN+U+rVV10 can choose the wrong magnetic order, or give one to a crystal that really has none."], "caution": "The crystal's structure or ground state is in some doubt; see the notes after the results.", "values": {"plasma_frequency_eV": 0.95, "rms_fermi_velocity_1e5_m_per_s": 1.48, "resistivity_times_mean_free_path_1e-16_ohm_m2": 97.7, "spin_polarisation_of_current_percent": 100}, "structure": {"cell": {"a": 10.645}, "sites": [["Li", "16e", 0.3517, 0.3517, 0.3517], ["Mn", "4a", 0, 0, 0], ["Br", "24f", 0.242, 0, 0], ["F", "4c", 0.25, 0.25, 0.25]], "relaxed_in": "r²SCAN+U+rVV10 (U = 1.7 eV on Mn)", "starting_structure": "a calculated one, made by putting other elements into a structure from the Materials Project or the Crystallography Open Database and relaxing it with the learned potential PET-OMat"}, "ground_state": {"method": "r²SCAN+U+rVV10", "program": "dft", "energy_above_hull_meV_per_atom": 104, "magnetic_order": "ferromagnetic"}, "notes_on_the_results": {"notes": ["The mean plasma frequency is 0.95 eV for the majority spin and 0.00 eV for the minority spin, which add in squares. In these sums the two spins have 0.40 and 0.00 states per eV and atom. With one relaxation time, the current's spin polarisation is 100%, in favour of the majority spin.", "The remaining notes are on the crystal's structure and ground state.", "The Mn ions lie on a symmetry axis and, by a rough count from the net moment, may have their d level partly filled. Uniform strains that split it led to no clearly lower state, but no run started from a Jahn–Teller distortion that alternates from ion to ion. So r²SCAN+U+rVV10 could have missed a gap that needs such a distortion, or an order of the orbitals or charges.", "The ground state's Fermi level lies about 0.2 eV below a gap of about 3.1 eV, with 1 hole between them for every 12 atoms.", "The crystal comes out as a metal with its U, which suits insulators: a U favours moments, and an order of charges or orbitals that would open a gap can be missed."]}, "run_times": {"this_property": ["r²SCAN+U+rVV10 single point with band energies, 5 runs (12 atoms, 8×8×8 k-mesh, spin-polarised): from 15 s (bands at 16 k-points) to 37 s (bands at 320 k-points) on 16 vCPUs (AMD EPYC), summing to 2.0 min.", "BoltzTraP2, band interpolation and Boltzmann transport, 3 runs (12 atoms, 8 bands): from 3 s (16 irreducible k-points) to 4 s (72 irreducible k-points) on 4 vCPUs (AMD EPYC), summing to 10 s.", "Together these used 32 vCPU-minutes."]}}